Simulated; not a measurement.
{"formula": "SbP5O14", "space_group": "Pnma", "property": "doping limits", "method": {"name": "r²SCAN supercells of the charged native defects, at one k-point, corrected for their size, and set against HSE06's band edges", "program": "VASP 6.6.1, with our DFT code for the band edges and the permittivity, and pydefect 0.10.1 for the correction", "known_error": "Where two crystals' limits differed by 0.75 eV or more, the one with the lower value had reached the higher measured carrier density in 26 of 26 p-type pairs, mostly against three oxides, and 36 of 47 n-type ones, and in wide gaps the limits can be too hopeful by 0.7 eV or more."}, "notes": ["The limits are from vacancies of Sb, P and O; interstitial Sb, P and O; the antisites O on Sb, O on P, Sb on O, P on O, P on Sb and Sb on P. Of the sites of O, only three were calculated. Net charges are in brackets, with any spin. With its electrons paired, each is taken at its usual charges, or, if it has none, at growing charges of both signs, up to one that is too great for it, and beyond 4 only as far as its ions' full charges lead. Unpaired electrons are tried where one of those states has a level for them. A listed state needn't be the defect's stable one anywhere in the gap, and at a high charge may include carriers that the host traps beside it. The supercell has 80 atoms, and its images lie 8.7 Å apart. There, at one mean-value k-point, away from Γ, VASP relaxed 163 defect structures with PBEsol, and then, with r²SCAN, each defect's best at each charge that it held. A relaxation stops, often at its first step in the second functional, once it is predicted to gain under 4 meV more in the first or 8 meV in the second, and that gain is counted. One that runs out of steps may have up to 50 meV left. The size correction (after Kumagai and Oba) uses a static permittivity of 11 to 21 by axis.", "A limit is the Fermi level at which the first of these native defects costs nothing, and says nothing of whether a dopant dissolves or is shallow.", "The remaining notes are on the crystal's structure and ground state.", "The gap in r²SCAN is typically 20 to 30% too narrow, by our tests.", "With spin–orbit coupling a gap in r²SCAN is usually too narrow, so it needn't be nearer the real one than the gap without."], "caution": "The crystal's structure or ground state is in some doubt; see the notes after the results.", "structure": {"cell": {"a": 8.739, "b": 12.884, "c": 9.117}, "sites": [["Sb", "4c", 0.0207, 0.25, 0.083], ["P", "4c", 0.435, 0.25, 0.0056], ["P", "8d", 0.0029, 0.582, 0.2999], ["P", "8d", 0.248, 0.5652, 0.7721], ["O", "4c", 0.2768, 0.25, 0.9492], ["O", "4c", 0.4707, 0.25, 0.165], ["O", "8d", 0.0059, 0.6305, 0.156], ["O", "8d", 0.0296, 0.1536, 0.5641], ["O", "8d", 0.1248, 0.5026, 0.6755], ["O", "8d", 0.1511, 0.1161, 0.1617], ["O", "8d", 0.1559, 0.526, 0.3491], ["O", "8d", 0.1737, 0.6259, 0.8893]], "relaxed_in": "r²SCAN", "starting_structure": "a guess, made by putting other elements into another crystal's structure, and relaxing or resizing it with learned potentials"}, "values": {"host_band_gap_eV": 6.32, "p_type_limit_above_valence_band_eV": null, "n_type_limit_below_conduction_band_eV": null, "growth_for_these_limits": "the best for each doping"}, "ground_state": {"method": "r²SCAN", "program": "our DFT code", "energy_above_hull_meV_per_atom": 0, "magnetic_order": "none"}, "notes_on_the_results": {"notes": ["Aligned by the mean electrostatic potential, HSE06's valence-band top lies 0.61 eV below r²SCAN's, and its conduction-band bottom 0.30 eV above r²SCAN's, whose gap is 5.41 eV with the supercell's settings. These values leave out spin–orbit coupling, which narrows the ground state's gap by 0.14 eV. HSE06 can make a gap this wide too narrow, and both limits too hopeful. In our tests the limits were up to 0.7 eV too hopeful in main-group oxides and nitrides, and the gaps fell shortest in salts, while those of titanates and a tantalate were about right. The chemical potentials are bounded by the crystal's competing phases, calculated in our DFT code with r²SCAN at 0 K, and by O₂ at 1000 K and 1 bar, with free energies from CODATA and the NIST-JANAF tables. Any lower form of its own formula is ignored.", "p-type limit: not settled, since the whole cell rearranged around one form of interstitial P (5+), which might pin first. The structures that did settle put it at 1.65 eV or more, counted from the valence-band top into the gap. With the Fermi level at that value, interstitial Sb (3+) costs nothing. This is with chemical potentials, counted from the elements at 0 K, of −3.15 eV for Sb, −4.19 eV for P and −1.29 eV for O, in equilibrium with solid P₂O₅ from the Materials Project and solid SbP₂O₇ from the Materials Project.", "In that growth, with the Fermi level at the valence-band top, the formation energies, in the order in which the donors would pin it, are −4.96 eV for interstitial Sb (3+), −7.89 eV for interstitial Sb (5+), −5.97 eV for interstitial Sb (4+, spin 1/2), −2.90 eV for the O vacancy (2+), −6.42 eV for Sb on O (5+), −3.85 eV for the O vacancy (3+, spin 1/2), −4.44 eV for interstitial P (4+, spin 1/2), −3.88 eV for Sb on O (4+, spin 1/2), −2.79 eV for interstitial P (3+), −2.75 eV for Sb on O (3+), −3.07 eV for interstitial P (5+), −0.92 eV for interstitial Sb (2+, spin 1/2), −1.55 eV for P on O (5+), −0.65 eV for P on O (3+), 0.65 eV for interstitial P (2+, spin 1/2), 0.92 eV for Sb on O (2+, spin 1/2), 2.92 eV for P on O (2+, spin 1/2), 2.48 eV for P on Sb (+, spin 1/2), 4.02 eV for Sb on O (+), 6.00 eV for P on O (+) and 7.23 eV for O on P (+). Where a defect costs more at a greater charge, by these energies it never takes that charge with the Fermi level in the gap. For O on P (3+), a lower form of P on O (5+), P on O (4+) and P on Sb (2+) there is only a rough estimate from PBEsol, by which each would pin the Fermi level later. Interstitial Sb (3+) has 6 O at 2.12 to 2.45 Å.", "n-type limit: not settled, since the whole cell rearranged around one form of the P vacancy (5−), which might pin first. The structures that did settle put it at 2.31 eV or more, counted from the conduction-band bottom into the gap. With the Fermi level at that value, interstitial O (2−) costs nothing. This is with chemical potentials, counted from the elements at 0 K, of −0.53 eV for Sb, 0.00 eV for P and −2.97 eV for O, in equilibrium with elemental P and solid Sb₂P₄O₁₃ (structure by analogy). The limit depends on how stable solid Sb₂P₄O₁₃ really is, for which only a predicted structure was used.", "In that growth, with the Fermi level at the conduction-band bottom, the formation energies, in the order in which the acceptors would pin it, are −4.61 eV for interstitial O (2−), −8.81 eV for the P vacancy (5−), −5.28 eV for P on O (3−), −5.22 eV for the Sb vacancy (3−), −3.35 eV for Sb on P (2−), −5.20 eV for the P vacancy (4−, spin 1/2), −2.16 eV for P on O (2−, spin 1/2), −3.01 eV for Sb on O (3−), −0.56 eV for P on O (−), −1.97 eV for O on P (5−), −0.42 eV for the Sb vacancy (2−, spin 1/2), −0.23 eV for Sb on O (2−, spin 1/2), −0.29 eV for O on Sb (3−), −0.16 eV for O on P (3−, spin 1), 0.52 eV for interstitial O (−, spin 1/2), 1.69 eV for Sb on O (−), 3.54 eV for O on Sb (2−, spin 1/2), 1.93 eV for Sb on P (−, spin 1/2), 8.09 eV for O on Sb (−) and 9.26 eV for O on P (−). For O on Sb (5−), O on Sb (4−), a lower form of O on P (5−), O on P (7−), O on P (2−), O on P (4−), Sb on O (4−) and P on O (4−) there is only a rough estimate from PBEsol, by which each would pin the Fermi level later. Interstitial O (2−) has 1 P at 1.46 Å, and one P atom has moved 1.3 Å towards it.", "O on Sb (+), Sb on O (6+), P on O (7+), P on O (6+) and P on Sb (3+) are left out, since each doesn't hold that charge here, and takes electrons from the valence band or from distant atoms. Whether a defect holds a charge was tested only in PBEsol or r²SCAN, so a state that is left out might be held with the Fermi level between r²SCAN's band edge and HSE06's. One of the runs for each of O on P (+), O on P (3+) and O on P (5−) gave no usable energy, so a cheaper form may have been missed.", "The remaining notes are on the crystal's structure and ground state.", "The ground state's band edges weren't searched for again with spin–orbit coupling, so its gap with that may be too wide."]}, "run_times": {"this_property": ["Our DFT code, r²SCAN single point (80 atoms, 12 k-points): 10 s on 16 vCPUs (AMD EPYC).", "Our DFT code, HSE06 single point with band energies (80 atoms, 4 k-points, bands at 2 k-points): 5.6 min on 32 vCPUs (Intel Xeon).", "Our DFT code, r²SCAN single point with band energies (80 atoms, 24 k-points, bands at 4 k-points): 55 s on 16 vCPUs (Intel Xeon).", "Our DFT code, r²SCAN DFPT Γ-point phonons, permittivity and Born charges with their ground state (80 atoms, 12 k-points, further k-points of its own for the field's response): 4.3 min on 16 vCPUs (AMD EPYC).", "pydefect, finite-size charge corrections, 208 runs: 2 to 4 s each on 4 vCPUs, summing to 9.5 min.", "Our DFT code, r²SCAN DFPT permittivity and Born charges with their ground state (80 atoms, 12 k-points, further k-points of its own for the field's response): 84 s on 16 vCPUs (Intel Xeon).", "Our DFT code, RPA@r²SCAN dielectric matrix at one q-point with its ground state (80 atoms, 1 k-point, 4,282 empty bands, 100 eV screening cutoff): 6.4 min on 16 vCPUs (Intel Xeon).", "Our DFT code, DD-RSH-CAM single point (80 atoms, 4 k-points): 3.5 min on 32 vCPUs (Intel Xeon).", "Our DFT code, DD-RSH-CAM's screened stand-in single point with band energies (80 atoms, 4 k-points, bands at 2 k-points): 6.1 min on 32 vCPUs (Intel Xeon).", "Its runs, timed or not, include those on the perfect crystal, and any on an element, but not those behind its hull of competing phases."]}}